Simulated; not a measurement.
{"material": "amorphous As₁₅In₉Se₇₆", "family": "selector and phase-change alloys", "design": {"base": "Se", "second": "As", "second_percent": 15, "third": "In", "third_percent": 9, "fourth": null, "fourth_percent": 0}, "nominal_atomic_percent": {"As": 15.0, "In": 9.0, "Se": 76.0}, "method": "One cell of this glass, which learned potentials quenched from the melt and DFT then relaxed. One cell's values scatter about the glass's. The melts were cooled under a load, which was chosen to bring six trial glasses near their measured densities. So fast a quench leaves more disorder than a real glass has, and the composition may really crystallise or unmix. VASP then calculated the cells in r²SCAN+rVV10 at one k-point, without spin. A cell counts as relaxed if no force is over 0.15 eV/Å. A learned potential proposes how the ions follow a strain or a field, and directions in which it slides are pinned. That can leave one cell's modulus a fifth too high. The moduli are Voigt's averages, an upper bound. Neighbours are counted within 0.4 Å of the sum of their covalent radii but not across four-membered rings, and their means are over the atoms. The mean bond length averages each kind of bond's median. The formation energy is from the elements' crystals and molecules, whose runs had their own cutoff and k-meshes, with no correction. The electrons' responses are plain r²SCAN's. The spectrum is of independent electrons on a finer mesh, with the empty bands raised by HSE06's shift. Tauc's line is fitted where α is 100,000 to 400,000 per cm. The index is at 1550 nm, from that spectrum alone. The index leaves out the defects' absorption, below the Tauc gap or under 0.25 eV in r²SCAN. A nearly gapless cell's index can be a fifth from the others'.", "check_against_measurements": {"summary": "Against measurements on chalcogenide films and glasses, this method's mean error, and its root-mean-square error in a change, were: density 3% low and 4% (32 cases, and 1 with no value); Young's modulus 14% low and 20% (32 cases); index 7% high and 11% (18 cases); dielectric constant κ 4% high and 24% (8 cases, and 2 with no value); Tauc gap 22% low and 29% (27 cases). Over amorphous materials of all sorts, they were 1% high and 2% for 50 bond lengths, and 1% high and 13% for 53 coordination numbers. Between like materials the Tauc gap did no better than predicting no change. There were too few cases to judge dielectric constant κ. No formation energy or thermal conductivity was compared.", "properties": {"density": {"bar": "met", "least_change_taken_as_resolved": "10%"}, "Young's modulus": {"bar": "missed, with an error in a change of 20%, against a bar of 13% and 44% for predicting no change", "least_change_taken_as_resolved": "22%"}, "refractive index": {"bar": "missed, with an error in a change of 11%, against a bar of 3.5% and 22% for predicting no change", "least_change_taken_as_resolved": "13%"}, "mean bond length": {"bar": "missed, with an error in a change of 2.7% among films, against a bar of 2% and 22% for predicting no change", "least_change_taken_as_resolved": "4%"}, "mean coordination number": {"bar": "missed, with an error in a change of 13% (15% among films), against a bar of 10% and 69% for predicting no change", "least_change_taken_as_resolved": "17%"}}, "failed": {"Tauc gap, between like materials": "an error in a change of 29%, against a bar of 9% and 24% for predicting no change"}}, "atoms_in_the_cell": {"As": 15, "In": 9, "Se": 76}, "density_g_per_cm3": 4.71, "youngs_modulus_gpa": 18.399, "mean_coordination": 2.5, "mean_bond_length_angstrom": 2.492, "formation_energy_ev_per_atom": -0.083, "bulk_modulus_gpa": 15.428, "shear_modulus_gpa": 7.07, "failures": [], "structure_from_the_learned_potential": {"cubic_cell_side_angstrom": 14.276, "positions_angstrom": {"As": [[13.996, 5.23, 9.606], [12.079, 6.275, 12.501], [7.621, 10.086, 2.716], [13.952, 0.834, 6.145], [6.845, 1.811, 5.647], [2.918, 8.461, 0.083], [0.932, 6.631, 12.474], [4.472, 7.691, 10.535], [1.176, 13.503, 0.971], [11.227, 1.322, 11.862], [3.925, 1.119, 1.185], [12.336, 5.253, 2.607], [8.696, 4.578, 5.74], [1.746, 3.548, 5.396], [10.6, 13.487, 0.928]], "In": [[13.681, 12.192, 11.703], [7.002, 2.93, 1.68], [10.414, 2.136, 2.916], [12.128, 13.375, 8.612], [6.358, 4.489, 12.619], [13.954, 8.824, 2.463], [1.569, 13.013, 8.585], [13.522, 6.377, 6.167], [0.365, 2.554, 2.174]], "Se": [[5.642, 9.817, 10.301], [1.13, 3.584, 10.739], [0.011, 6.392, 3.61], [11.932, 8.358, 11.169], [6.357, 6.455, 9.62], [8.997, 4.279, 2.524], [6.309, 4.149, 5.796], [2.083, 12.22, 12.297], [14.165, 0.952, 8.571], [11.911, 4.642, 10.777], [9.516, 11.47, 6.766], [9.279, 2.203, 5.702], [2.719, 5.702, 5.864], [9.828, 13.6, 11.952], [7.495, 11.649, 0.842], [1.813, 1.411, 14.23], [9.966, 10.307, 3.281], [10.529, 6.557, 8.101], [10.466, 8.054, 2.842], [3.374, 13.104, 1.965], [10.033, 13.829, 3.222], [1.771, 8.857, 12.181], [12.123, 13.594, 6.032], [8.595, 9.456, 7.487], [8.812, 3.588, 12.901], [13.467, 0.544, 11.88], [5.664, 4.262, 10.122], [13.494, 4.173, 7.537], [5.074, 13.95, 13.87], [2.584, 3.544, 3.183], [12.674, 9.766, 6.07], [10.914, 1.594, 9.317], [0.026, 8.572, 7.269], [2.567, 14.072, 10.889], [5.595, 7.744, 5.756], [4.872, 6.563, 2.286], [1.523, 6.502, 0.5], [13.921, 11.353, 9.216], [4.8, 14.011, 10.169], [6.173, 0.86, 12.143], [8.058, 1.538, 13.857], [2.662, 5.225, 11.462], [5.176, 11.547, 7.291], [1.391, 13.354, 5.865], [9.604, 6.448, 12.823], [7.93, 13.229, 6.836], [8.561, 1.728, 9.32], [3.051, 7.977, 8.553], [1.905, 9.933, 1.639], [12.567, 3.328, 4.076], [9.591, 7.979, 11.009], [3.04, 10.898, 7.833], [6.378, 7.092, 13.049], [11.527, 1.38, 0.568], [4.682, 8.476, 3.724], [14.232, 0.102, 2.871], [7.767, 13.81, 9.131], [12.46, 10.764, 13.49], [7.932, 8.058, 5.662], [4.825, 11.506, 4.89], [2.698, 5.632, 8.25], [3.383, 2.18, 6.676], [5.543, 10.682, 12.447], [12.696, 12.146, 1.087], [8.89, 4.846, 8.173], [10.894, 12.088, 10.545], [13.58, 10.756, 4.186], [6.237, 1.149, 3.449], [11.893, 8.207, 0.976], [3.316, 0.349, 5.261], [6.851, 7.014, 1.079], [7.827, 10.404, 13.187], [4.929, 3.783, 0.388], [6.895, 12.073, 3.952], [13.343, 4.289, 0.665], [10.919, 6.796, 5.815]]}}, "structure_relaxed_by_dft": {"cubic_cell_side_angstrom": 14.222, "positions_angstrom": {"As": [[13.978, 5.188, 9.767], [12.11, 6.468, 12.433], [7.12, 9.757, 2.991], [14.0, 0.564, 5.832], [6.769, 1.665, 5.284], [2.945, 8.658, 0.221], [1.012, 6.778, 12.419], [4.616, 7.497, 10.48], [1.112, 13.589, 0.815], [11.115, 1.367, 11.683], [3.962, 1.167, 1.188], [12.344, 5.324, 2.68], [8.586, 4.518, 4.988], [1.87, 3.282, 5.517], [10.387, 13.287, 0.899]], "In": [[13.548, 12.142, 11.62], [7.152, 2.766, 1.516], [10.606, 1.985, 3.043], [12.109, 13.429, 8.563], [6.417, 4.875, 12.774], [13.791, 8.848, 2.45], [1.494, 12.813, 8.377], [13.876, 6.322, 6.192], [0.474, 2.678, 2.141]], "Se": [[6.253, 9.309, 10.322], [1.042, 3.559, 11.047], [0.133, 6.438, 3.578], [12.024, 8.329, 10.845], [6.237, 6.118, 9.293], [9.12, 4.215, 2.471], [6.233, 4.012, 5.028], [2.052, 12.419, 12.225], [0.088, 0.891, 8.278], [11.865, 4.621, 10.902], [9.383, 11.518, 6.486], [9.202, 2.238, 5.557], [2.593, 5.526, 6.091], [9.697, 13.607, 11.779], [6.217, 11.161, 1.227], [1.837, 1.591, 14.15], [9.469, 10.341, 2.833], [10.786, 5.611, 7.901], [10.224, 8.09, 2.929], [3.259, 13.158, 1.922], [10.04, 13.654, 3.222], [1.995, 8.953, 12.151], [11.984, 13.549, 5.966], [8.539, 9.585, 7.492], [9.017, 4.366, 12.81], [13.346, 0.57, 11.751], [5.716, 4.084, 10.389], [13.506, 4.133, 7.657], [5.123, 14.121, 13.701], [2.659, 3.597, 3.305], [12.498, 9.556, 6.084], [10.907, 1.709, 9.139], [0.243, 8.679, 7.066], [2.713, 13.995, 10.586], [5.674, 7.428, 5.928], [4.931, 6.53, 2.41], [1.531, 6.686, 0.532], [13.77, 11.267, 9.121], [4.931, 13.786, 9.783], [6.177, 1.406, 12.252], [8.287, 1.708, 13.52], [2.691, 5.177, 11.543], [5.171, 11.689, 8.076], [1.533, 12.977, 5.63], [9.608, 6.787, 12.816], [7.702, 13.164, 6.702], [8.534, 1.748, 9.156], [3.032, 7.792, 8.613], [1.769, 10.075, 1.732], [12.642, 3.343, 4.151], [9.635, 8.14, 10.785], [3.163, 10.768, 8.74], [6.294, 7.485, 13.25], [11.049, 1.358, 0.463], [4.477, 8.243, 4.032], [14.013, 0.241, 2.681], [7.936, 13.721, 9.041], [12.465, 10.597, 13.406], [7.95, 7.978, 5.831], [4.592, 11.01, 5.736], [2.643, 5.436, 8.513], [3.647, 1.904, 6.559], [5.973, 11.082, 11.865], [12.569, 12.084, 1.005], [8.674, 4.865, 7.98], [10.811, 12.071, 10.425], [12.998, 10.712, 4.119], [6.511, 0.771, 3.087], [11.688, 7.987, 1.091], [3.293, 0.237, 4.948], [6.937, 7.153, 1.268], [7.6, 10.939, 13.534], [5.056, 3.957, 0.582], [6.12, 11.771, 4.169], [13.267, 4.363, 0.696], [11.134, 6.74, 5.901]]}}, "run_times": ["melt and quench on a learned NEP in LAMMPS, and an anneal on PET-MAD-S 1.6, 6 runs (100 atoms): 958 to 1,358 s each on 4 vCPUs (AMD EPYC).", "r²SCAN+rVV10 relaxation in VASP, 6 runs (100 atoms): 773 to 2,762 s each on 16 vCPUs (AMD EPYC).", "a step, with no result, 4 runs: 85 to 134 s each on 16 vCPUs (AMD EPYC, Intel Xeon).", "r²SCAN+rVV10 elastic constants in VASP, 6 runs (100 atoms): 985 to 2,250 s each on 16 vCPUs (AMD EPYC).", "HSE06 levels in VASP, 4 runs (100 atoms): 222 to 324 s each on 16 vCPUs (AMD EPYC, Intel Xeon).", "r²SCAN optical spectrum in VASP, 4 runs (100 atoms): 541 to 852 s each on 16 vCPUs (AMD EPYC, Intel Xeon)."]}